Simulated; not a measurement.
{"formula": "Zr3Zn2Al3", "space_group": "Cmcm", "property": "orbital make-up of the electronic states", "method": {"name": "r²SCAN, with Löwdin's projections of the states", "program": "our DFT code", "known_error": "In our tests on 61 crystals, our DFT code and VASP agreed within 0.05 eV on a centre and 1 point on a share nine times in ten, but another choice of orbitals often changes a share by 10 to 60% of itself, and typically moves a centre by 0.1 eV, or by 0.3 for an early metal's d and 0.7 for a metal's p."}, "notes": ["Our DFT code projects the states on free atoms' orbitals, made orthogonal by Löwdin's method, and our own script averages over energy, so counts and shares are approximate.", "A shell's centre is the mean energy of the middle 80% of its filled states, over all its element's atoms, and its marks are the means around their 10% and 90% points. Its count includes its share of the bonds, so a formally empty shell has one too.", "In our tests against measurement (in arXiv:1505.05245 and arXiv:2007.11150), r²SCAN put the d states of Zn and Cd 1.6 to 3.2 eV too high.", "Energies are from the Fermi level, and states are counted down to −17 eV. A shell may have gaps between its marks, so its centre is a mean and needn't be a level. Weight in a distant band can pull a mark far out, and the centre too.", "Densities of states are of both spins, and are converged to about 5%, except beside narrow peaks and in dips. Those at the Fermi level are averaged over about 0.1 eV, so beside a steep edge they take in its tail.", "The rest of the states lies in shells that aren't named, such as most elements' outer s, or in no orbital, as between the atoms. Most metals' empty p shells aren't projected on, so their neighbours' counts and shares take in part of that weight."], "values": {"filled_shells": {"Zr 4d": {"electrons_per_atom": 3.2, "centre_eV": -1.5, "lower_mark_eV": -4.9, "upper_mark_eV": -0.3}, "Zn 3d": {"electrons_per_atom": 9.9, "centre_eV": -7.48, "lower_mark_eV": -7.7, "upper_mark_eV": -7.2}, "Al 3p": {"electrons_per_atom": 2.7, "centre_eV": -2.52, "lower_mark_eV": -6.4, "upper_mark_eV": -0.8}}, "states_at_the_fermi_level_per_eV_per_atom": 0.38, "mean_states_per_eV_per_atom_in_ranges_from_the_fermi_level": {"−1.5 to 0 eV": 0.81, "−0.3 to 0 eV": 0.68, "0 to 0.3 eV": 0.34, "0 to 1.5 eV": 0.4}, "shares_at_the_fermi_level_percent": {"Zr 4d": 76, "Al 3p": 14, "Zn 3d": 1, "the rest": 9}, "states_at_the_fermi_level_per_eV_per_atom_of_its_element": {"Zr 4d": 0.78, "Zn 3d": 0.017, "Al 3p": 0.14}}, "structure": {"cell": {"a": 4.08, "b": 10.162, "c": 13.956}, "sites": [["Zr", "4c", 0, 0.1458, 0.25], ["Zr", "8f", 0, 0.4262, 0.1143], ["Zn", "8f", 0, 0.2856, 0.6076], ["Al", "4c", 0, 0.8654, 0.25], ["Al", "8f", 0, 0.1182, 0.0389]], "relaxed_in": "r²SCAN", "starting_structure": "a calculated one from the Alexandria database"}, "ground_state": {"method": "r²SCAN", "program": "our DFT code", "energy_above_hull_meV_per_atom": 39, "magnetic_order": "none"}, "notes_on_the_results": {"notes": ["Within 1.5 eV of the Fermi level the density of states, per eV and atom and averaged over about 0.1 eV, is highest (1.06) at −1.15 eV. It stays above half of that from −1.88 to −0.08 eV, which reaches beyond those 1.5 eV. Within 1.5 eV of the Fermi level it is lowest (0.28) at +1.00 eV."]}, "run_times": {"this_property": ["Our DFT code, r²SCAN single point with density of states (16 atoms, 243 k-points, 1,445-point k-mesh for the density of states): 41 s on 16 vCPUs (AMD EPYC)."]}}